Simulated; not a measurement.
{"formula": "NiO", "space_group": "Fm-3m", "property": "the optical frequencies, with the atoms that move in each", "method": {"name": "lattice dynamics at Γ, starting from the crystal as relaxed in PBEsol", "program": "our DFT code", "run_in": "PBEsol", "as_run": ["Our DFT code calculated the vibrations at Γ by perturbation theory in PBEsol, for the relaxed crystal, in its magnetic order and averaged over that order's domains."], "in_general": "The harmonic frequencies at the zone centre of the primitive cell are calculated in the ground state's own method and magnetic order, for a metal or an insulator. They leave out the longitudinal shift, anharmonicity and the rest of the zone, so they can't show that a crystal is stable. Against 15 or more crystals' measurements, r²SCAN's and HSE06's highest frequency was typically 2 or 3% off, more if soft. Our DFT code gives the force constants, or VASP the forces on displaced atoms, from which our own scripts take them. The scripts impose the crystal's symmetry and the acoustic sum rule, and find the modes."}, "notes": ["Our DFT code calculated the vibrations at Γ by perturbation theory in PBEsol, for the relaxed crystal, in its magnetic order and averaged over that order's domains."], "structure": {"cell": {"a": 4.12}, "sites": [["Ni", "4a", 0, 0, 0], ["O", "4b", 0.5, 0.5, 0.5]], "relaxed_in": "PBEsol", "starting_structure": "a measured one from the Crystallography Open Database"}, "values": {"lowest_optical_vibration_at_Γ_in_cm⁻¹": 357, "highest_vibration_at_Γ_without_the_longitudinal_shift_in_cm⁻¹": 357}, "notes_on_the_results": {"notes": ["Optical vibrations at Γ in cm⁻¹: 357 (×3). Its kinetic energy is 79% O and 21% Ni. In a polar crystal these are the transverse frequencies.", "Each element's frequency in cm⁻¹, if one of its atoms moved in every primitive cell, all in step, with the other atoms held, as a root mean square over sites and directions: Ni 165 and O 317. That leaves out the forces between an atom and its own copies, the nearest 2.9 Å away, so an atom that moved alone could be far faster. The root mean square of all the frequencies at Γ, with the three acoustic ones as zero, is 253 cm⁻¹."]}, "run_times": {"this_calculation": ["Our DFT code, PBEsol DFPT Γ-point phonons with their ground state (4 atoms, 784 k-points, spin-polarised): 28 s on 16 vCPUs (Intel Xeon)."]}}